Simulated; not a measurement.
{"formula": "PbCl2", "space_group": "Pnma", "property": "an insulator's quasiparticle gap, as photoemission measures it", "method": {"name": "G₀W₀, starting from the crystal as relaxed in r²SCAN+rVV10", "program": "dft", "settings": {"start": "r²SCAN"}, "as_run": ["G₀W₀ from r²SCAN, by the DFT code, on the structure that r²SCAN+rVV10 relaxed in the DFT code, with the screening's full dependence on frequency and without spin–orbit coupling or phonons."], "by_quantity": ["band gap, least direct gap: G₀W₀ from r²SCAN"], "in_general": "One step of many-body perturbation theory corrects a starting functional's band edges for screened exchange and correlation. Excitons, phonons and spin–orbit coupling, which usually lower absorption edges, are left out. Started from r²SCAN it averaged 0.1 eV above 24 simple solids' measured gaps, and started from HSE06 0.3, scattering by 0.2. From r²SCAN, shallow filled d levels left gaps too narrow, by 1.4 eV in CuCl and 0.5 in ZnO, probably partly because our basis is incomplete. The DFT code calculates the quasiparticle levels. Our own scripts extrapolate them in plane waves and k-points, interpolate the corrections onto the crystal's denser bands, and for heavy atoms may estimate spin–orbit coupling from its effect in r²SCAN."}, "notes": ["G₀W₀ from r²SCAN, by the DFT code, on the structure that r²SCAN+rVV10 relaxed in the DFT code, with the screening's full dependence on frequency and without spin–orbit coupling or phonons."], "caution": "Some of these results are doubtful; see the notes after them.", "values": {"band_gap_by_G₀W₀_from_r²SCAN_in_eV": 5.64, "least_direct_gap_by_G₀W₀_from_r²SCAN_in_eV": 5.76, "excess_of_the_least_direct_gap_over_the_band_gap_by_G₀W₀_from_r²SCAN_in_eV": 0.11}, "structure": {"cell": {"a": 7.565, "b": 4.52, "c": 9.05}, "sites": [["Pb", "4c", 0.2382, 0.25, 0.0966], ["Cl", "4c", 0.0208, 0.25, 0.8382], ["Cl", "4c", 0.1422, 0.25, 0.4247]], "relaxed_in": "r²SCAN+rVV10", "starting_structure": "a measured one from the Crystallography Open Database"}, "notes_on_the_results": {"notes": ["Band gap by G₀W₀: 5.64 eV, indirect, from the zone-boundary point k = (0, 0.5, 0) to a point near k = (0.36, 0.26, 0.02). The least direct gap is 5.76 eV, at a point near k = (0.33, 0.31, 0). Here k is in the reciprocal axes of the conventional cell.", "In r²SCAN without rVV10, G₀W₀'s two edge states lie 4.30 eV apart. With bare exact exchange in place of r²SCAN's exchange and correlation they would lie 11.0 eV apart, so screening takes back 5.3 eV. The quasiparticles' weights Z are 0.78 at the top and 0.82 at the bottom.", "Convergence: 18 k-points, with the screening and the empty bands cut off at 100 eV, give an unconverged 5.35 eV. Extrapolating the mesh, from 12 and 18 points, changes that by 0.00 eV. Extrapolating the basis, by runs with harder PAW files and cutoffs of up to 260 eV on a coarser mesh, and by a remainder that is fitted to higher cutoffs in small cells, changes it by +0.30 eV. An edge lies between the mesh's points, where the correction is interpolated. The numerical error is about ±0.07 eV, mostly from the basis.", "Spin–orbit coupling narrows r²SCAN's gap by 0.72 eV. Its effect varies with k, and applied point by point it would leave G₀W₀ with about 5.00 eV."], "on_the_method": {"caveats": ["An edge lies between the mesh's points, where the correction is interpolated. The numerical error is about ±0.07 eV, mostly from the basis."], "uncertainty_of_the_calculation": {"band gap": "0.07 eV"}}}, "run_times": {"this_calculation": ["G₀W₀@r²SCAN quasiparticle energies with their ground state, 4 runs (12 atoms): from 41 s (2 k-points, 759 bands, 100 eV screening cutoff) to 5.5 min (12 k-points, 759 bands, 100 eV screening cutoff) on 4 vCPUs (AMD EPYC), summing to 12 min.", "G₀W₀@r²SCAN quasiparticle energies with their ground state, 2 runs (12 atoms): 2.4 min (18 k-points, 759 bands, 100 eV screening cutoff) and 11 min (2 k-points, 3,018 bands, 260 eV screening cutoff) on 16 vCPUs.", "r²SCAN+rVV10 single point with band energies, 2 runs (12 atoms, 45 k-points): 10 s (bands at 3 k-points) and 11 s (bands at 8 k-points) on 4 vCPUs (AMD EPYC).", "r²SCAN single point, 2 runs (12 atoms): 5 s (45 k-points) and 18 s (120 k-points) on 4 vCPUs (AMD EPYC).", "r²SCAN single point with band energies, 3 runs (12 atoms, 45 k-points): from 5 s (bands at 73 k-points) to 8 s (bands at 69 k-points) on 16 vCPUs, summing to 18 s.", "r²SCAN single point with band energies, 2 runs (12 atoms, 45 k-points): 5 s (bands at 3 k-points) and 10 s (bands at 10 k-points) on 4 vCPUs (AMD EPYC).", "r²SCAN+SOC single point with band energies (12 atoms, 45 k-points, with a search for the band edges over many further k-points): 2.6 min on 16 vCPUs (AMD EPYC).", "Together these used 5.1 vCPU-hours."]}}